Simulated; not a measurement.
{"formula": "Cu5ZnAl2", "space_group": "I4_1/amd", "property": "optical response and colour of a metal", "method": {"name": "r²SCAN", "program": "dft", "known_error": "In our tests on 21 metals, its reflectance near 633 nm missed the measured one by 4 percentage points in the median, but by 19 to 28 in copper, TiN and AuAl₂, and in an earlier test by 38 in VN."}, "notes": ["The spectrum is that of independent particles, without local fields or spin–orbit coupling. The free electrons' damping isn't calculated, but taken as 0.1 eV. The transitions between bands are smeared by 0.1 eV, and their lifetimes, which would smooth peaks and dips, are left out.", "A reflectance is a flat surface's at normal incidence, and the colour is that of its mirror reflection in daylight. They and ε are means over polarisations. The film is free-standing and has that mean ε, and the sunlight is AM1.5G. The sphere is far smaller than the wavelength, and a value for a range is a mean over photon energy. The dip is the lowest clear local minimum from 390 to 750 nm, and its place is only rough.", "r²SCAN puts the filled d bands of Cu too high, so any transitions from them begin too low, in a true metal by some tenths of an eV.", "The lowest plasmon is taken as the first energy at which ε₁ rises through zero with an ε₂ under 2, or under 5 if that zero is sharp. The strongest peak of energy loss can lie far higher."], "values": {"unscreened_plasma_energy_of_free_electrons_eV": 8.47, "least_unscreened_plasma_energy_over_polarisations_eV": 8.4, "polarisation_of_plasmon_and_onset": "none, as they are those of the mean ε", "lowest_plasmon_eV": 2.05, "interband_onset_eV": null, "width_of_clear_window_above_plasmon_eV": 0.0, "reflectance_percent": {"450 nm": 53, "550 nm": 38, "633 nm": 70, "650 nm": 82}, "permittivity_at_633_nm": {"ε1": -4.3, "ε2": 2.2}, "dip_in_reflectance": {"wavelength_nm": 600, "reflectance_percent": 24}, "interband_ε2": {"0.5 eV": 12, "0.75 eV": 3.7, "1 eV": 1.8, "1.25 eV": 1.1, "1.5 eV": 0.83, "2 eV": 1.6, "3 eV": 16, "5 eV": 6.0}, "plasmonic_quality_−ε1/ε2_at_633_nm": 2.0, "colour_CIELAB": {"L*": 69, "a*": 10, "b*": -14, "C*": 17}, "sunlight_absorbed_by_an_opaque_piece_percent": 24, "daylight_through_a_10_nm_film_percent": 45, "width_of_hyperbolic_range_eV": 0.0, "absorption_of_a_small_sphere_in_water_um2_per_um3": {"400 to 700 nm": 21, "700 to 1350 nm": 1.1}, "mean_interband_ε2_from_800_to_2500_nm": 2.9}, "structure": {"origin_choice": 2, "cell": {"a": 5.791, "c": 11.788}, "sites": [["Cu", "4a", 0, 0.75, 0.125], ["Cu", "16f", 0.2489, 0, 0], ["Zn", "4b", 0, 0.25, 0.375], ["Al", "8e", 0, 0.25, 0.1238]], "relaxed_in": "r²SCAN", "starting_structure": "a calculated one from the Open Quantum Materials Database"}, "ground_state": {"method": "r²SCAN", "program": "dft", "energy_above_hull_meV_per_atom": 23, "magnetic_order": "none"}, "notes_on_the_results": {"notes": ["The free electrons' plasma energy is 8.47 eV (8.5 across c and 8.4 along c). With the transitions between bands, the lowest plasmon lies at 2.05 eV, where the mean ε₁ rises through zero and ε₂, with the free electrons' part, is 3.5. With such a loss a zero counts only if its width is under a fifth of its energy, and this one's width is 0.16 eV, which depends on the assumed damping. By axis, the lowest plasmons are: 2.07 eV across c and 2.02 eV along c.", "Up to 8 eV, the mean ε₂ of the transitions between bands has a local peak of 17 at 2.7 eV. It is already over 1 at 0.3 eV, the lowest energy that is looked at, so no onset is given. But it falls under 1 higher up. Counting only energies below 5 eV, it stays there longest from 1.32 eV, and that stretch ends at 1.92 eV. It is over 1 at the plasmon, so no clear window, in which it would stay under 1, opens there.", "At 633 nm, by axis, ε is −4.7 + 2.2i across c and −3.4 + 2.2i along c. Depending on the polarisation, it reflects 73% across c and 63% along c, a contrast of 10 points.", "Between 0.5 and 5 eV, a small sphere of it in water absorbs with its most prominent peak at 1.97 eV, where its cross-section for each volume is 85 μm² per μm³ and ε is −4.3 + 2.2i for the polarisation that absorbs most. The sphere's plasmon needs ε₁ near −3.5 and a small ε₂.", "From 2.55 eV to 2.70 eV, ε₁ is negative for one polarisation and positive for another. But to count as hyperbolic it has to be larger in size than ε₂ in both, and no such range is 0.05 eV wide. Within that stretch it comes nearest at 2.63 eV, where ε is 1.2 + 17i across c and −1.1 + 18i along c."]}, "run_times": {"this_property": ["r²SCAN single point with independent-particle optics (16 atoms, 392 k-points, 196-point k-mesh for the optics, 179 bands, k·p interpolation between the k-points): 3.2 min on 4 vCPUs (Intel Xeon)."]}}